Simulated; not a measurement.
{"property": "core-level binding energies and their shifts (XPS)", "surface": "bare Pt(111)", "species": "What this step leaves on the surface.", "step": "Ligand's decomposition on a metal, on bare Pt(111): first OMe is adsorbed alone; and in this step it breaks at its O–C bond", "equation": "OMe* → O* + CH₃*", "notation": "A star marks what is bound to the surface.", "molecules": ["MeOH, methanol"], "structure_from": "r²SCAN+rVV10 in our DFT code relaxed it, after a search with a learned potential. Nothing here shows that the step occurs, and the product may have lower forms.", "series": ["Core levels after a step on several surfaces: first OMe is adsorbed alone; and in this step it breaks at its O–C bond, changing the surface"], "slab": "The slab was cut from the bulk crystal, with 4 atomic layers. The lowest 2 are held at the bulk's places. Here its cell has 64 Pt, C, O and 3 H in all, on 1.07 nm², which makes 0.94 of the added species per nm².", "definition": "A binding energy is the energy that takes one electron out of that atom's core shell, with the other electrons relaxed and the nuclei held, as in the main line of an X-ray photoelectron spectrum (XPS). It counts from the Fermi level. For a shift from a gas, the clean face's work function is added. A shift is this line less the other, so that a positive one is a higher binding energy. Its initial-state part is the change in the depth of the shell's Kohn–Sham level without a hole, and its final-state part is the rest, which is negative where the hole is better screened. Satellites, multiplets and vibrations are left out.", "method": "Plane-wave PAW DFT in VASP 6.6.1, in r²SCAN, RPBE and PBEsol, all on that one structure, with a cutoff of 450 eV, real-space projectors, Gaussian smearing of 0.15 eV, a Γ-centred 3×3 mesh, and the Coulomb kernel cut off across the vacuum. The PAW files are Pt, C, O and H. Each energy is the difference of two self-consistent total energies, with and without the hole (ΔSCF). The hole is spherical and has no spin, and the rest of the core is frozen. The runs have no spin. The electron goes to the Fermi level. Our own classical correction, for a charge and its mirror image with the calculated dipole, takes out the repulsion of the hole's periodic images. Charges are Bader's, from critic2, and count the hole's own. They're only a rough guide to a shift, since a hole makes its atom's basin swell, and the border between two atoms of one element moves easily. So a species' gain of Bader electrons overstates what the hole draws from the slab, most of all where its atom is bonded to the surface. A bond here is a distance within about 0.4 Å of the sum of two covalent radii.", "scale": "The calculation gives only differences, so each functional is made to match one measured line of each element, which no shift depends on: O 1s at 539.9 eV in H2O gas (as given by Ozaki et al., 2016); C 1s at 290.84 eV in CH4 gas (as given by Wang and Chong, 2025); Pt 4f7/2 at 71.07 eV from the Fermi level in platinum (as given by NIST Technical Note 1289).", "known_errors": "Our lab check was on faces of metals, clean and with atoms or small molecules. r²SCAN missed 19 measured shifts of the substrate's own top atoms by 0.07 eV on average, or 20% of their mean size (RPBE by 0.06 eV and PBEsol by 0.06 eV), and by 0.1 at most, and had the right sign in 15 of the 15 of 0.2 eV or more. It missed 34 binding energies by 0.20 eV on average, or 0.05% (RPBE by 0.26 eV and PBEsol by 0.27 eV), and by 0.7 at most. In a change of those from one species or surface to another it missed by 0.29 eV, or 23% of the changes' mean size. That met our own marks. On the molecules by which we chose the PAW files, r²SCAN's shifts differed on average from those of all-electron PySCF, whose whole core relaxes, by 0.03 eV for O (2%; 8 molecules; 0.05 eV in the final-state part alone), 0.05 eV for C (1%; 10 molecules; 0.03 eV in the final-state part alone) and 0.03 eV for Pt (2%; 3 molecules; 0.05 eV in the final-state part alone). In tests on Al, Cu or Ru, a line moved by 0.02 eV on average and 0.07 at most with the holes twice as far apart, at the same coverage (6 holes, in PBEsol); by 0.01 eV on average and 0.02 at most with a finer k-mesh (6 holes, in PBEsol); by 0.04 eV on average and 0.14 at most with a cutoff of 600 eV and exact projectors (6 holes, in r²SCAN). At the top of a tall species the holes' distance moved one by 0.11 eV. No thicker slab of a metal was tested. No shift of a surface species from a free molecule was checked against measurements, and such a one also has the error of the face's vacuum level. The lines are for this coverage, and include the field of the species in the other cells. In three PBEsol tests outside metals, a quarter of the coverage moved a line by 0.14 to 0.37 eV, or 14 to 27% of the species' change to the vacuum level. A line also depends on its structure: bonds 0.02 Å shorter moved one molecule's Hf 4f by 0.22 eV.", "doubts_on_the_structure": ["The program warned of the electronic state or energy of the path's end (unconfirmed nonmagnetic state)."], "substrate": {"about": "Its own lines are of a hole in a supercell of 64 atoms of the bulk crystal, at the slab's calculated lattice. The scales' crystals have lattices of their own, so even a pure metal's line can differ a little from the one that sets its scale.", "binding_energy_eV": {"Pt 4f7/2": {"r²SCAN": 71.06, "RPBE": 71.06, "PBEsol": 71.06}}, "clean_face's_work_function_eV": {"r²SCAN": 5.79, "RPBE": 5.53, "PBEsol": 5.84}, "work_function_with_the_species_in_r²SCAN_eV": 5.5}, "lines": [{"line": "O 1s", "atom": "O1", "which_is": "O, bonded to 3 Pt of the surface", "atoms_like_it_with_itself": 1, "bond_lengths_ang": {"surface Pt": [2.0, 2.0, 2.07]}, "height_over_the_clean_face's_outermost_heavy_atom_ang": 1.1, "binding_energy_eV": {"r²SCAN": 529.84, "RPBE": 530.0, "PBEsol": 530.23}, "shifts": [{"from": "free MeOH's O bonded to H and C", "eV": {"r²SCAN": -3.47, "RPBE": -3.55, "PBEsol": -3.11}, "initial-state_part_in_r²SCAN_eV": 2.63, "final-state_part_in_r²SCAN_eV": -6.1}], "in_r²SCAN": {"bader_charge_without_and_with_the_hole_e": [-0.73, -0.61], "species'_gain_of_bader_electrons_with_the_hole": 0.89, "correction_for_the_hole's_images_already_included_eV": 0.0}}, {"line": "C 1s", "atom": "C2", "which_is": "C in CH3, bonded to 3 H, and to Pt of the surface", "atoms_like_it_with_itself": 1, "bond_lengths_ang": {"H": [1.09, 1.09, 1.09], "surface Pt": [2.06]}, "height_over_the_clean_face's_outermost_heavy_atom_ang": 2.4, "binding_energy_eV": {"r²SCAN": 282.98, "RPBE": 283.07, "PBEsol": 283.05}, "shifts": [{"from": "free MeOH's C bonded to 3 H and O", "eV": {"r²SCAN": -3.73, "RPBE": -3.83, "PBEsol": -3.59}, "initial-state_part_in_r²SCAN_eV": 0.14, "final-state_part_in_r²SCAN_eV": -3.87}], "in_r²SCAN": {"bader_charge_without_and_with_the_hole_e": [-0.15, -1.04], "species'_gain_of_bader_electrons_with_the_hole": 0.77, "correction_for_the_hole's_images_already_included_eV": -0.03}}, {"line": "Pt 4f7/2", "atom": "Pt3", "which_is": "surface Pt bonded to 9 Pt, and to C and O of the species", "atoms_like_it_with_itself": 1, "bond_lengths_ang": {"Pt": "2.67 to 3.11", "species C": [2.06], "species O": [2.07]}, "height_over_the_clean_face's_outermost_heavy_atom_ang": 0.4, "binding_energy_eV": {"r²SCAN": 71.78, "RPBE": 71.68, "PBEsol": 71.64}, "shifts": [{"from": "the substrate's own line", "eV": {"r²SCAN": 0.72, "RPBE": 0.62, "PBEsol": 0.58}, "initial-state_part_in_r²SCAN_eV": 0.34, "final-state_part_in_r²SCAN_eV": 0.38}], "in_r²SCAN": {"bader_charge_without_and_with_the_hole_e": [0.29, 0.27], "correction_for_the_hole's_images_already_included_eV": 0.0}}, {"line": "Pt 4f7/2", "atom": "Pt4", "which_is": "surface Pt bonded to 9 Pt, and to O of the species", "atoms_like_it_with_itself": 2, "bond_lengths_ang": {"Pt": "2.68 to 3.11", "species O": [2.0]}, "height_over_the_clean_face's_outermost_heavy_atom_ang": 0.0, "binding_energy_eV": {"r²SCAN": 71.32, "RPBE": 71.27, "PBEsol": 71.25}, "shifts": [{"from": "the substrate's own line", "eV": {"r²SCAN": 0.26, "RPBE": 0.2, "PBEsol": 0.19}, "initial-state_part_in_r²SCAN_eV": 0.11, "final-state_part_in_r²SCAN_eV": 0.15}], "in_r²SCAN": {"bader_charge_without_and_with_the_hole_e": [0.21, 0.21], "correction_for_the_hole's_images_already_included_eV": 0.0}}], "agreement_of_the_functionals": {"shifts_whose_sign_they_agree_on": 4, "shifts_whose_sign_they_disagree_on": 0, "their_mean_span": "0.22 eV, or 11% of the shifts' mean size"}, "clean_face's_top_atoms'_binding_energies_in_r²SCAN_eV": ["Pt bonded to 9 Pt, 0.0 Å deep: 70.72", "Pt bonded to 12 Pt, 2.3 Å deep: 71.01"], "structure": {"about": "In Å, with z along the outward normal. The atoms with lines are numbered, and the rest of the species and the slab's nearest atoms follow.", "cell_ang": [[11.102, 0.0, 0.0], [-5.551, 9.615, 0.0], [0.0, 0.0, 20.0]], "atoms": ["O1 0.00 0.00 0.00", "C2 -2.07 1.20 1.27", "Pt3 -1.68 0.97 -0.74", "Pt4 1.41 0.91 -1.09", "H -1.22 1.74 1.68", "H -3.00 1.74 1.42", "H -2.13 0.19 1.67", "Pt -0.08 -1.68 -1.09", "Pt -4.32 0.88 -1.14", "Pt -2.92 3.30 -1.14", "Pt 4.10 0.86 -1.12", "Pt 2.69 3.29 -1.11", "Pt 2.65 1.65 -3.38", "Pt -0.12 1.63 -3.33", "Pt -0.10 3.28 -1.13", "Pt 2.72 -1.57 -1.14", "Pt -2.90 -1.55 -1.13", "Pt 1.29 -0.74 -3.39", "Pt -2.84 1.64 -3.36", "Pt -1.47 -0.72 -3.33"]}, "run_times": ["the ground state of a slab in VASP, in PBEsol and then RPBE and then r²SCAN (69 atoms): 1,333 s on 16 vCPUs (Intel Xeon).", "a core hole of a slab in VASP, in PBEsol and then RPBE and then r²SCAN, 4 runs (69 atoms): 1,312 to 2,166 s each on 16 vCPUs (Intel Xeon)."]}